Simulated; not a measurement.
{"formula": "C2H3K2O5P", "space_group": "P2_1/c", "property": "orbital make-up of the electronic states", "method": {"name": "r²SCAN+rVV10, with Löwdin's projections of the states", "program": "our DFT code", "known_error": "In our tests on 61 crystals, our DFT code and VASP agreed within 0.05 eV on a centre and 1 point on a share nine times in ten, but another choice of orbitals often changes a share by 10 to 60% of itself, and typically moves a centre by 0.1 eV, or by 0.3 for an early metal's d and 0.7 for a metal's p."}, "notes": ["Our DFT code projects the states on free atoms' orbitals, made orthogonal by Löwdin's method, and our own script averages over energy, so counts and shares are approximate.", "A shell's centre is the mean energy of the middle 80% of its filled states, over all its element's atoms, and its marks are the means around their 10% and 90% points. Its count includes its share of the bonds, so a formally empty shell has one too.", "What a shell has below the lowest energy that is counted, as in the 2s bands of N, O and F, is left out, so its count can be short.", "Energies are from the valence-band top, and states are counted down to −12 eV, or −17 for K 3p. A shell may have gaps between its marks, so its centre is a mean and needn't be a level. Weight in a distant band can pull a mark far out, and the centre too.", "The shares of the highest filled and the lowest empty state are means over any states that are degenerate with them. Those within 0.3 eV can differ, since a flatter band nearby can outweigh that state.", "The rest of the states lies in shells that aren't named, such as most elements' outer s, or in no orbital, as between the atoms. Most metals' empty p shells aren't projected on, so their neighbours' counts and shares take in part of that weight.", "The remaining notes are on the crystal's structure and ground state.", "The gap in r²SCAN+rVV10 is typically 20 to 30% too narrow, by our tests."], "values": {"filled_shells": {"K 3p": {"electrons_per_atom": 6.0, "centre_eV": -11.14, "lower_mark_eV": -11.3, "upper_mark_eV": -10.9}, "H 1s": {"electrons_per_atom": 0.5, "centre_eV": -5.19, "lower_mark_eV": -8.3, "upper_mark_eV": -2.2}, "C 2p": {"electrons_per_atom": 2.5, "centre_eV": -4.47, "lower_mark_eV": -6.9, "upper_mark_eV": -0.7}, "P 3p": {"electrons_per_atom": 1.3, "centre_eV": -4.63, "lower_mark_eV": -7.4, "upper_mark_eV": -2.4}, "O 2p": {"electrons_per_atom": 4.9, "centre_eV": -2.36, "lower_mark_eV": -6.4, "upper_mark_eV": -0.2}}, "shares_within_0.3_eV_of_the_valence_band_top_percent": {"O 2p": 88, "C 2p": 8, "H 1s": 1, "the rest": 3}, "shares_within_0.3_eV_of_the_conduction_band_bottom_percent": {"C 2p": 47, "O 2p": 33, "H 1s": 4, "P 3p": 3, "the rest": 13}, "shares_of_the_highest_filled_state_percent": {"O 2p": 82, "C 2p": 14, "the rest": 3}, "shares_of_the_lowest_empty_state_percent": {"C 2p": 46, "O 2p": 33, "H 1s": 4, "P 3p": 3, "the rest": 14}}, "structure": {"cell": {"a": 9.189, "b": 10.071, "c": 6.793, "beta": 96.65}, "sites": [["K", "4e", 0.0569, 0.2283, 0.0384], ["K", "4e", 0.4382, 0.202, 0.0331], ["H", "4e", 0.045, 0.5255, 0.7628], ["H", "4e", 0.2978, 0.6902, 0.1051], ["H", "4e", 0.4142, 0.5461, 0.1501], ["C", "4e", 0.1919, 0.5158, 0.2027], ["C", "4e", 0.3052, 0.5821, 0.0925], ["P", "4e", 0.2824, 0.5372, 0.8299], ["O", "4e", 0.069, 0.575, 0.2017], ["O", "4e", 0.1258, 0.5946, 0.7454], ["O", "4e", 0.2194, 0.0952, 0.7814], ["O", "4e", 0.2785, 0.1124, 0.3147], ["O", "4e", 0.3988, 0.609, 0.733]], "relaxed_in": "r²SCAN+rVV10", "starting_structure": "a measured one from the Crystallography Open Database"}, "ground_state": {"method": "r²SCAN+rVV10", "program": "our DFT code", "energy_above_hull_meV_per_atom": 105, "magnetic_order": "none"}, "notes_on_the_results": {"notes": ["The highest energy at which K 3p holds most of the states is −10.82 eV, and the next band begins 2.10 eV above that."]}, "run_times": {"this_property": ["Our DFT code, r²SCAN+rVV10 single point with density of states (52 atoms, 36 k-points, 324-point k-mesh for the density of states): 2.4 min on 16 vCPUs (AMD EPYC)."]}}